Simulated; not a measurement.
{"series": "On surfaces of HfF₄, In(CH₃)₃ hands one CH₃ to a metal atom, and leaves with one of the surface's halogen atoms", "what_changes": "the face or the site", "about": "These values are gathered from the members' own records, and the series may have further members that aren't given here. A pair of members is compared in the methods that have both. The methods disagree on it if two put it in opposite orders, each by more than any stated margin, and it's otherwise too close to tell if one is within that margin. Signs are counted likewise. A percentage is null where the mean size is within the margin. Agreement between methods doesn't show that they're right.", "quantities": [{"quantity": "the adsorption energy, in eV", "methods_and_checks": ["A model of a step in thermal atomic layer etching. Materials and reagents are varied systematically, so this pair needn't be a known or workable etch. A star marks what is bound to the surface. Each gas is the one written molecule, though some would condense or form dimers, as those of Al and Ga do strongly. Plane-wave PAW DFT on slabs in the DFT code, with no zero-point terms. A learned potential proposed the structures, r²SCAN+rVV10 converged them, and any other method is a single point on those. This sort missed our check against the temperatures at which chlorosilanes begin to exchange Cl for F on fluoride powders, which tests only an order. Over 14 cases, the path's highest point over the free reagent in r²SCAN+rVV10 put 16 of 22 like pairs (73%) in the measured order, where the mark was 75% and chance gives 50%. No other reagent or sort of surface was tested. Si(CH₃)₄, which doesn't react, lay above SiCl₄ on 5 of the 5 fluorides that have both values, where the mark was 5 of 6. No single step's measured barrier was found. RPBE has no dispersion term, so can put a state that dispersion binds, as it does a large adsorbed molecule, far too high. The methods' agreement is therefore also counted without it. A search with twice the effort and another seed led DFT to a highest saddle or a product over 0.1 eV lower in 8 of 28 repeated cases (by up to 1.19 eV), and to another sort of outcome in 3. On bare oxides alone, it found a lower one in 4 of 7. "], "members": [{"member": "HfF₄(100)", "note": "F* + In(CH₃)₃ → CH₃* + InF(CH₃)₂. The gas is bound as an adduct, by its In to the surface's F. Its own record lists a doubt.", "r²SCAN+rVV10": -1.39, "HSE06-D3(BJ)": -1.24, "rev-vdW-DF2": -1.05, "RPBE": 0.02, "ωB97M-V": -1.31}, {"member": "amorphous HfF₄", "note": "F* + In(CH₃)₃ → CH₃* + InF(CH₃)₂. The gas is bound as an adduct, by its In to the surface's F. Its own record lists a doubt.", "r²SCAN+rVV10": -1.27, "HSE06-D3(BJ)": -1.15, "rev-vdW-DF2": -0.96, "RPBE": 0.01, "ωB97M-V": -1.16}], "agreement": {"margin": 0.03, "all methods but RPBE": {"on_each_member's_sign": {"agree": 2, "disagree": 0}, "on_each_pair's_order": {"agree": 1, "disagree": 0}}, "all methods": {"on_each_member's_sign": {"agree": 0, "disagree": 0, "too_close_to_tell": 2}, "on_each_pair's_order": {"agree": 0, "disagree": 0, "too_close_to_tell": 1}}, "HSE06-D3(BJ) against r²SCAN+rVV10": {"on_each_member's_sign": {"agree": 2, "disagree": 0}, "on_each_pair's_order": {"agree": 1, "disagree": 0}, "mean_difference": 0.135, "mean_absolute_difference_as_percent_of_the_mean_size": 10.2, "mean_absolute_difference_in_changes_between_members_as_percent_of_their_mean_size": 25.0}, "rev-vdW-DF2 against r²SCAN+rVV10": {"on_each_member's_sign": {"agree": 2, "disagree": 0}, "on_each_pair's_order": {"agree": 1, "disagree": 0}, "mean_difference": 0.325, "mean_absolute_difference_as_percent_of_the_mean_size": 24.4, "mean_absolute_difference_in_changes_between_members_as_percent_of_their_mean_size": 25.0}, "ωB97M-V against r²SCAN+rVV10": {"on_each_member's_sign": {"agree": 2, "disagree": 0}, "on_each_pair's_order": {"agree": 1, "disagree": 0}, "mean_difference": 0.095, "mean_absolute_difference_as_percent_of_the_mean_size": 7.1, "mean_absolute_difference_in_changes_between_members_as_percent_of_their_mean_size": 25.0}, "RPBE against r²SCAN+rVV10": {"on_each_member's_sign": {"agree": 0, "disagree": 0, "too_close_to_tell": 2}, "on_each_pair's_order": {"agree": 0, "disagree": 0, "too_close_to_tell": 1}, "mean_difference": 1.34, "mean_absolute_difference_as_percent_of_the_mean_size": 101.1, "mean_absolute_difference_in_changes_between_members_as_percent_of_their_mean_size": 108.3}}}, {"quantity": "the reaction energy, in eV", "methods_and_checks": ["A model of a step in thermal atomic layer etching. Materials and reagents are varied systematically, so this pair needn't be a known or workable etch. A star marks what is bound to the surface. Each gas is the one written molecule, though some would condense or form dimers, as those of Al and Ga do strongly. Plane-wave PAW DFT on slabs in the DFT code, with no zero-point terms. A learned potential proposed the structures, r²SCAN+rVV10 converged them, and any other method is a single point on those. This sort missed our check against the temperatures at which chlorosilanes begin to exchange Cl for F on fluoride powders, which tests only an order. Over 14 cases, the path's highest point over the free reagent in r²SCAN+rVV10 put 16 of 22 like pairs (73%) in the measured order, where the mark was 75% and chance gives 50%. No other reagent or sort of surface was tested. Si(CH₃)₄, which doesn't react, lay above SiCl₄ on 5 of the 5 fluorides that have both values, where the mark was 5 of 6. No single step's measured barrier was found. RPBE has no dispersion term, so can put a state that dispersion binds, as it does a large adsorbed molecule, far too high. The methods' agreement is therefore also counted without it. A search with twice the effort and another seed led DFT to a highest saddle or a product over 0.1 eV lower in 8 of 28 repeated cases (by up to 1.19 eV), and to another sort of outcome in 3. On bare oxides alone, it found a lower one in 4 of 7. "], "members": [{"member": "HfF₄(100)", "note": "F* + In(CH₃)₃ → CH₃* + InF(CH₃)₂. Its own record lists a doubt.", "r²SCAN+rVV10": 0.97, "HSE06-D3(BJ)": 0.97, "rev-vdW-DF2": 0.97, "RPBE": 1.05, "ωB97M-V": 1.0}, {"member": "amorphous HfF₄", "note": "F* + In(CH₃)₃ → CH₃* + InF(CH₃)₂. Its own record lists a doubt.", "r²SCAN+rVV10": 0.98, "HSE06-D3(BJ)": 1.0, "rev-vdW-DF2": 0.97, "RPBE": 1.06, "ωB97M-V": 1.02}], "agreement": {"margin": 0.03, "all methods but RPBE": {"on_each_member's_sign": {"agree": 2, "disagree": 0}, "on_each_pair's_order": {"agree": 0, "disagree": 0, "too_close_to_tell": 1}}, "all methods": {"on_each_member's_sign": {"agree": 2, "disagree": 0}, "on_each_pair's_order": {"agree": 0, "disagree": 0, "too_close_to_tell": 1}}, "HSE06-D3(BJ) against r²SCAN+rVV10": {"on_each_member's_sign": {"agree": 2, "disagree": 0}, "on_each_pair's_order": {"agree": 0, "disagree": 0, "too_close_to_tell": 1}, "mean_difference": 0.01, "mean_absolute_difference_as_percent_of_the_mean_size": 1.0, "mean_absolute_difference_in_changes_between_members_as_percent_of_their_mean_size": null}, "rev-vdW-DF2 against r²SCAN+rVV10": {"on_each_member's_sign": {"agree": 2, "disagree": 0}, "on_each_pair's_order": {"agree": 0, "disagree": 0, "too_close_to_tell": 1}, "mean_difference": -0.005, "mean_absolute_difference_as_percent_of_the_mean_size": 0.5, "mean_absolute_difference_in_changes_between_members_as_percent_of_their_mean_size": null}, "ωB97M-V against r²SCAN+rVV10": {"on_each_member's_sign": {"agree": 2, "disagree": 0}, "on_each_pair's_order": {"agree": 0, "disagree": 0, "too_close_to_tell": 1}, "mean_difference": 0.035, "mean_absolute_difference_as_percent_of_the_mean_size": 3.6, "mean_absolute_difference_in_changes_between_members_as_percent_of_their_mean_size": null}, "RPBE against r²SCAN+rVV10": {"on_each_member's_sign": {"agree": 2, "disagree": 0}, "on_each_pair's_order": {"agree": 0, "disagree": 0, "too_close_to_tell": 1}, "mean_difference": 0.08, "mean_absolute_difference_as_percent_of_the_mean_size": 8.2, "mean_absolute_difference_in_changes_between_members_as_percent_of_their_mean_size": null}}}]}